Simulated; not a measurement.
{"formula": "Ba3(PO4)2", "space_group": "R-3m", "property": "shifts of the vibrations at Γ with pressure", "method": {"name": "harmonic modes at Γ, from force constants by perturbation theory in r²SCAN, in cells with 2% less and more volume, with the shape and atoms relaxed", "program": "The DFT code, with our own scripts for the modes and their slopes", "known_error": "In our tests on 14 insulators without moments, half of 62 measured slopes, all under 10 cm⁻¹ per GPa, were met within 0.4, and nine in ten within 1.1."}, "notes": ["A Grüneisen parameter is −d ln ν/d ln V, and a slope is that times the frequency over the bulk modulus, both at zero pressure and 0 K.", "In our tests, two codes' Grüneisen parameters differed by up to 0.15 for lines above 170 cm⁻¹, and mostly by up to 0.4 for those from 90 to 150, and none under 90 was compared. For a line near 90 cm⁻¹ that pressure softens fast, they were −5.9 and −4.4.", "Polar modes are taken at their transverse frequencies.", "The remaining notes are on the crystal's structure and ground state.", "The gap in r²SCAN is typically 20 to 30% too narrow, by our tests."], "structure": {"cell": {"a": 5.613, "c": 21.063}, "sites": [["Ba", "3a", 0, 0, 0], ["Ba", "6c", 0, 0, 0.2088], ["P", "6c", 0, 0, 0.4075], ["O", "6c", 0, 0, 0.3345], ["O", "18h", 0.1501, 0.8499, 0.5674]], "relaxed_in": "r²SCAN", "starting_structure": "a measured one from the Crystallography Open Database"}, "values": {"highest_mode_slope_cm-1_per_GPa": 4.7, "highest_mode_gruneisen_parameter": 0.36, "least_gruneisen_parameter_of_modes_from_50_cm-1": 0.17, "modes": [{"frequency_cm-1": 67, "symmetry": "Eu", "allowed_in": "infrared", "gruneisen_parameter": 3.1, "slope_cm-1_per_GPa": 2.6, "kinetic_energy_and_motion": "Ba 74%, O 24%"}, {"frequency_cm-1": 106, "symmetry": "A1g", "allowed_in": "Raman", "gruneisen_parameter": 1.9, "slope_cm-1_per_GPa": 2.5, "kinetic_energy_and_motion": "Ba 99%"}, {"frequency_cm-1": 108, "symmetry": "Eg", "allowed_in": "Raman", "gruneisen_parameter": 2.0, "slope_cm-1_per_GPa": 2.7, "kinetic_energy_and_motion": "Ba 89%"}, {"frequency_cm-1": 124, "symmetry": "Eu", "allowed_in": "infrared", "gruneisen_parameter": 2.8, "slope_cm-1_per_GPa": 4.3, "kinetic_energy_and_motion": "Ba 47%, O 43%"}, {"frequency_cm-1": 139, "symmetry": "A2u", "allowed_in": "infrared", "gruneisen_parameter": 2.5, "slope_cm-1_per_GPa": 4.2, "kinetic_energy_and_motion": "Ba 87%"}, {"frequency_cm-1": 158, "symmetry": "Eg", "allowed_in": "Raman", "gruneisen_parameter": 2.2, "slope_cm-1_per_GPa": 4.3, "kinetic_energy_and_motion": "O 66%, P 24%; shifts PO₄ groups"}, {"frequency_cm-1": 159, "symmetry": "A2g", "allowed_in": "neither Raman nor infrared", "gruneisen_parameter": 3.0, "slope_cm-1_per_GPa": 5.9, "kinetic_energy_and_motion": "O 100%; turns PO₄ groups"}, {"frequency_cm-1": 169, "symmetry": "A2u", "allowed_in": "infrared", "gruneisen_parameter": 2.6, "slope_cm-1_per_GPa": 5.4, "kinetic_energy_and_motion": "Ba 45%, O 36%, P 19%; shifts PO₄ groups"}, {"frequency_cm-1": 173, "symmetry": "A1u", "allowed_in": "neither Raman nor infrared", "gruneisen_parameter": 2.62, "slope_cm-1_per_GPa": 5.6, "kinetic_energy_and_motion": "O 100%; turns PO₄ groups"}, {"frequency_cm-1": 197, "symmetry": "Eu", "allowed_in": "infrared", "gruneisen_parameter": 1.78, "slope_cm-1_per_GPa": 4.4, "kinetic_energy_and_motion": "O 84%; turns PO₄ groups"}, {"frequency_cm-1": 199, "symmetry": "A1g", "allowed_in": "Raman", "gruneisen_parameter": 2.05, "slope_cm-1_per_GPa": 5.1, "kinetic_energy_and_motion": "O 62%, P 37%; shifts PO₄ groups"}, {"frequency_cm-1": 205, "symmetry": "Eg", "allowed_in": "Raman", "gruneisen_parameter": 1.73, "slope_cm-1_per_GPa": 4.4, "kinetic_energy_and_motion": "O 96%; turns PO₄ groups"}, {"frequency_cm-1": 406, "symmetry": "Eg", "allowed_in": "Raman", "gruneisen_parameter": 0.45, "slope_cm-1_per_GPa": 2.3, "kinetic_energy_and_motion": "O 100%; bends PO₄ groups"}, {"frequency_cm-1": 420, "symmetry": "Eu", "allowed_in": "infrared", "gruneisen_parameter": 0.48, "slope_cm-1_per_GPa": 2.5, "kinetic_energy_and_motion": "O 100%; bends PO₄ groups"}, {"frequency_cm-1": 547, "symmetry": "A2u", "allowed_in": "infrared", "gruneisen_parameter": 0.17, "slope_cm-1_per_GPa": 1.2, "kinetic_energy_and_motion": "O 75%, P 25%; bends PO₄ groups"}, {"frequency_cm-1": 549, "symmetry": "Eu", "allowed_in": "infrared", "gruneisen_parameter": 0.22, "slope_cm-1_per_GPa": 1.5, "kinetic_energy_and_motion": "O 74%, P 26%; bends PO₄ groups"}, {"frequency_cm-1": 555, "symmetry": "Eg", "allowed_in": "Raman", "gruneisen_parameter": 0.22, "slope_cm-1_per_GPa": 1.5, "kinetic_energy_and_motion": "O 76%, P 24%; bends PO₄ groups"}, {"frequency_cm-1": 597, "symmetry": "A1g", "allowed_in": "Raman", "gruneisen_parameter": 0.34, "slope_cm-1_per_GPa": 2.5, "kinetic_energy_and_motion": "O 84%, P 16%; bends PO₄ groups"}, {"frequency_cm-1": 923, "symmetry": "A2u", "allowed_in": "infrared", "gruneisen_parameter": 0.42, "slope_cm-1_per_GPa": 4.8, "kinetic_energy_and_motion": "O 98%; stretches P–O symmetrically"}, {"frequency_cm-1": 927, "symmetry": "A1g", "allowed_in": "Raman", "gruneisen_parameter": 0.4, "slope_cm-1_per_GPa": 4.6, "kinetic_energy_and_motion": "O 100%; stretches P–O symmetrically"}, {"frequency_cm-1": 981, "symmetry": "Eg", "allowed_in": "Raman", "gruneisen_parameter": 0.4, "slope_cm-1_per_GPa": 4.8, "kinetic_energy_and_motion": "O 55%, P 45%; stretches P–O antisymmetrically"}, {"frequency_cm-1": 987, "symmetry": "Eu", "allowed_in": "infrared", "gruneisen_parameter": 0.39, "slope_cm-1_per_GPa": 4.8, "kinetic_energy_and_motion": "O 54%, P 46%; stretches P–O antisymmetrically"}, {"frequency_cm-1": 1031, "symmetry": "A2u", "allowed_in": "infrared", "gruneisen_parameter": 0.31, "slope_cm-1_per_GPa": 4.0, "kinetic_energy_and_motion": "O 60%, P 40%; stretches P–O antisymmetrically"}, {"frequency_cm-1": 1044, "symmetry": "A1g", "allowed_in": "Raman", "gruneisen_parameter": 0.36, "slope_cm-1_per_GPa": 4.7, "kinetic_energy_and_motion": "O 54%, P 46%; stretches P–O antisymmetrically"}], "bulk_modulus_GPa": 80, "percent_change_of_axes_for_1_percent_of_volume": {"a": 0.33, "c": 0.34}}, "measured": ["The measured highest Raman-active phonon that isn't an LO mode is 1043 cm⁻¹, at room temperature, by Raman spectroscopy, on a powder (Zhai et al., Solid State Communications, 2011).", "A measured frequency includes anharmonicity, which a harmonic one leaves out, and a mode that the measurement doesn't see can lie higher."], "ground_state": {"method": "r²SCAN", "program": "dft", "energy_above_hull_meV_per_atom": 0, "magnetic_order": "none"}, "notes_on_the_results": {"notes": ["A separate calculation of its harmonic spectrum, by frozen waves, found no imaginary mode at its own wavevectors."]}, "run_times": {"this_property": ["r²SCAN relaxation in a fixed cell, 5 runs (13 atoms, 196 k-points): from 7 s (2 steps) to 8 s (3 steps) on 16 vCPUs (AMD EPYC), summing to 37 s.", "r²SCAN DFPT Γ-point phonons with their ground state, 3 runs (13 atoms, 4×4×4 k-mesh): 10 to 27 s each on 16 vCPUs, summing to 50 s.", "Together these used 23 vCPU-minutes."]}}